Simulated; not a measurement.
{"formula": "KGa3", "space_group": "I-4m2", "property": "effective masses", "method": {"name": "r²SCAN without spin–orbit coupling or phonons, as the bare bands' conductivity masses, averaged over each edge's carriers at 300 K", "program": "The DFT code and BoltzTraP2 26.3.1", "known_error": "In our tests against HSE06 with spin–orbit coupling, r²SCAN's mean masses were 8% off for the electrons of 12 semiconductors and 13% off for the holes of nine, which were mostly too light."}, "notes": ["A carrier's mass is the harmonic mean over directions.", "The distance to the next band is the least at one k-point, among the states within 0.1 eV of the edge.", "Coordinates of k are in the reciprocal axes of the conventional cell."], "caution": "Some of these results are doubtful; see the notes after them.", "values": {"electron_mass_mₑ": 0.8, "electron_masses_by_direction_mₑ": {"in the ab plane": 0.63, "along c": 1.8}, "electron_density_of_states_mass_mₑ": 3.0, "effective_density_of_conduction_states_at_300_K_per_cm3": 1.3e+20, "conduction_bottom_at": "zone-boundary point k = (0.5, 0.5, 0)", "distance_to_the_next_conduction_band_eV": 0.36, "hole_mass_mₑ": 0.24, "hole_masses_by_direction_mₑ": {"in the ab plane": 0.17, "along c": 1.6}, "hole_density_of_states_mass_mₑ": 2.1, "effective_density_of_valence_states_at_300_K_per_cm3": 7.9e+19, "valence_top_at": "near k = (0.39, 0.39, 0.08)", "distance_to_the_next_valence_band_eV": 0.3}, "structure": {"cell": {"a": 6.232, "c": 14.716}, "sites": [["K", "2a", 0, 0, 0], ["K", "4f", 0, 0.5, 0.1264], ["Ga", "2b", 0, 0, 0.5], ["Ga", "8i", 0.2058, 0, 0.2219], ["Ga", "8i", 0.3061, 0, 0.3923]], "relaxed_in": "r²SCAN", "starting_structure": "a measured one from the Crystallography Open Database"}, "ground_state": {"method": "r²SCAN", "program": "dft", "energy_above_hull_meV_per_atom": 0, "magnetic_order": "none"}, "notes_on_the_results": {"notes": ["HSE06 puts the conduction bottom at zone-boundary point k = (0.5, 0.5, 0.5), so the electrons' masses may differ from these.", "The remaining notes are on the crystal's structure and ground state.", "In r²SCAN, a gap as narrow as this crystal's is often half the real one, or less."]}, "run_times": {"this_property": ["r²SCAN single point with band energies, 2 runs (12 atoms, 75 k-points): 9 s (bands at 2 k-points) and 17 s (bands at 27 k-points) on 4 vCPUs (AMD EPYC).", "r²SCAN single point with band energies, 5 runs (12 atoms, 75 k-points): from 20 s (bands at 246 k-points) to 33 s (bands at 320 k-points) on 16 vCPUs (AMD EPYC), summing to 2.1 min.", "BoltzTraP2, band interpolation and Boltzmann transport (12 atoms, 4 bands, 654 irreducible k-points): 11 s on 4 vCPUs (Intel Xeon).", "Together these used 37 vCPU-minutes."]}}